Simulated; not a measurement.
{"formula": "SrCoO3", "space_group": "R-3m", "property": "orbital make-up of the electronic states", "method": {"name": "r²SCAN+U (U = 2.3 eV on Co), with Löwdin's projections of the states", "program": "our DFT code", "known_error": "In our tests on eleven compounds of Cr to Ni, VASP's U, which acts on other orbitals than our DFT code's, gave the d states 1 to 9 points more of the valence edge, in one made the lowest empty state another band's, and moved the d states' centre up by up to 0.4 eV and the anion's p down by up to 0.6 in the five where those were compared, while another choice of orbitals often changes a share by 10 to 60% of itself."}, "notes": ["Our DFT code projects the states on free atoms' orbitals, made orthogonal by Löwdin's method, and our own script averages over energy, so counts and shares are approximate.", "A shell's centre is the mean energy of the middle 80% of its filled states, over all its element's atoms, and its marks are the means around their 10% and 90% points. Its count includes its share of the bonds, so a formally empty shell has one too.", "What a shell has below the lowest energy that is counted, as in the 2s bands of N, O and F, is left out, so its count can be short.", "Energies are from the Fermi level, and states are counted down to −12 eV. A shell may have gaps between its marks, so its centre is a mean and needn't be a level. Weight in a distant band can pull a mark far out, and the centre too.", "The U lowers the filled states of the shell that it acts on and raises the empty ones, so these figures depend on its size.", "Densities of states are of both spins, and are converged to about 5%, except beside narrow peaks and in dips. Those at the Fermi level are averaged over about 0.1 eV, so beside a steep edge they take in its tail.", "The rest of the states lies in shells that aren't named, such as most elements' outer s, or in no orbital, as between the atoms. Most metals' empty p shells aren't projected on, so their neighbours' counts and shares take in part of that weight.", "The empty d shell of Sr is projected on for the shares, and not for the counts.", "The d shell of Sr is wide enough to take in part of the neighbours' states, so its weight at the Fermi level can be too high.", "The remaining notes are on the crystal's structure and ground state.", "A real form can lie above another if it is made at high pressure or temperature. DFT can also misrank two forms, as r²SCAN puts rutile above anatase, and hcp Co above bcc.", "r²SCAN+U can choose the wrong magnetic order, or give one to a crystal that really has none.", "With a U, an order of the d orbitals can distort a crystal far more than it really does."], "caution": "The crystal's structure or ground state is in some doubt; see the notes after the results.", "values": {"filled_shells": {"Co 3d": {"electrons_per_atom": 6.8, "centre_eV": -4.99, "lower_mark_eV": -7.0, "upper_mark_eV": -1.4}, "O 2p": {"electrons_per_atom": 5.1, "centre_eV": -2.52, "lower_mark_eV": -5.6, "upper_mark_eV": -0.7}}, "states_at_the_fermi_level_per_eV_per_atom": 0.24, "mean_states_per_eV_per_atom_in_ranges_from_the_fermi_level": {"−1.5 to 0 eV": 0.83, "−0.3 to 0 eV": 0.34, "0 to 0.3 eV": 0.18, "0 to 1.5 eV": 0.37}, "shares_at_the_fermi_level_percent": {"O 2p": 73, "Co 3d": 24, "Sr 4d": 1, "the rest": 3}, "states_at_the_fermi_level_per_eV_per_atom_of_its_element": {"Sr 4d": 0.008, "Co 3d": 0.29, "O 2p": 0.29}}, "structure": {"cell": {"a": 5.436, "c": 6.576}, "sites": [["Sr", "3a", 0, 0, 0], ["Co", "3b", 0, 0, 0.5], ["O", "9e", 0.5, 0, 0]], "relaxed_in": "r²SCAN+U (U = 2.3 eV on Co)", "starting_structure": "a measured one from the Crystallography Open Database"}, "ground_state": {"method": "r²SCAN+U", "program": "our DFT code", "energy_above_hull_meV_per_atom": 86, "magnetic_order": "ferromagnetic", "kind_of_order_is_decided_in_this_method": false}, "notes_on_the_results": {"notes": ["Within 1.5 eV of the Fermi level the density of states, per eV and atom and averaged over about 0.1 eV, is highest (1.18) at −1.35 eV. It stays above half of that from −2.53 to −0.43 eV. Within 1.5 eV of the Fermi level it is lowest (0.18) at +0.10 eV.", "The remaining notes are on the crystal's structure and ground state.", "The crystal's structure is within 0.1 Å of space group Pm-3m.", "The crystal's relaxation began in space group Pm-3m with 5 atoms in the primitive cell, and didn't keep that symmetry.", "Another structure of this formula, one built by analogy with a form of BaSr₃Co₄O₁₂, in space group Pnma, lies 83 meV per atom below the crystal.", "The magnetic order is undecided, since the lowest states are too close to rank with confidence.", "The Co ions lie on a symmetry axis and, by a rough count from the net moment, may have their d level partly filled, and no run started from a Jahn–Teller distortion that alternates from ion to ion. So r²SCAN+U could have missed a gap that needs such a distortion, or an order of the orbitals or charges.", "The electrons with a U may settle in several states, and this is the lowest that a search found in this cell.", "The crystal comes out as a metal with its U, which suits insulators: a U favours moments, and an order of charges or orbitals that would open a gap can be missed."]}, "run_times": {"this_property": ["Our DFT code, r²SCAN+U single point with density of states, 2 runs (5 atoms, 9×9×9 k-mesh, 17×17×17 k-mesh for the density of states, spin-polarised): 11 to 15 s each on 16 vCPUs (AMD EPYC).", "Of these, the runs added for the analysis of the shells (methods run: r²SCAN+U) used 2.9 vCPU-minutes.", "Of these, the runs added for the analysis of the Fermi level (methods run: r²SCAN+U) used 4.0 vCPU-minutes.", "A calculation may also rest on runs that weren't added for it."]}}